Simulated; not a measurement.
{"material": "amorphous Si₆₀Mg₄₀ oxynitride with 51% N", "nominal_atomic_percent": {"Mg": 17.58, "N": 28.58, "O": 27.46, "Si": 26.37}, "how_its_cells_were_made": "The learned potential PET-MAD-S 1.6 cooled 6 melts of about 99 atoms (starting temperature 3700 to 4200 K) at 81 to 91 K/ps, with its pressure corrected to DFT's, to 45% of their starting temperature, and then to 300 K in a few ps. VASP, in r²SCAN+rVV10 without spin, then relaxed each glass's atoms and volume at 0 K. Springs kept the hot anions from pairing. So fast a quench leaves more disorder than a real glass has, and the composition may really crystallise or unmix.", "cell": "Number 1 of 6. One cell's values scatter about the glass's.", "atoms_in_the_cell": {"Mg": 17, "N": 28, "O": 27, "Si": 26}, "structure": {"method": "A learned potential's quench, last relaxed in r²SCAN+rVV10 by our DFT code.", "cubic_cell_side_angstrom": 10.391, "positions_angstrom": {"Mg": [[7.7, 3.6, 0.71], [0.11, 7.84, 6.83], [4.07, 5.89, 6.37], [5.92, 4.88, 3.5], [7.08, 1.04, 5.3], [8.12, 8.79, 8.41], [3.93, 0.43, 5.05], [0.14, 2.63, 0.75], [0.88, 5.35, 5.1], [9.68, 8.86, 0.75], [2.6, 4.13, 2.32], [3.35, 1.51, 7.65], [0.99, 10.19, 8.93], [6.07, 4.13, 7.38], [9.23, 2.08, 3.52], [7.74, 6.78, 5.75], [4.76, 7.0, 1.5]], "N": [[5.96, 6.94, 3.28], [3.74, 7.98, 9.18], [8.19, 6.13, 1.89], [6.09, 8.03, 5.86], [2.04, 9.75, 5.01], [9.81, 9.54, 5.96], [1.21, 0.97, 7.31], [3.05, 2.4, 5.64], [0.17, 3.3, 6.29], [7.19, 1.75, 9.76], [6.5, 0.78, 1.91], [0.63, 1.34, 4.45], [4.63, 9.41, 3.83], [8.27, 0.23, 3.87], [6.05, 6.54, 0.05], [2.68, 0.37, 9.97], [8.04, 4.63, 6.94], [9.17, 0.89, 1.23], [5.36, 1.86, 4.3], [2.39, 8.08, 2.95], [2.57, 0.38, 2.42], [6.98, 0.09, 7.22], [9.27, 5.01, 4.42], [8.54, 7.78, 4.2], [4.54, 1.97, 1.17], [5.32, 0.13, 9.5], [4.33, 8.96, 1.11], [9.9, 2.27, 9.23]], "O": [[5.11, 5.8, 8.0], [5.31, 2.34, 7.79], [3.02, 5.91, 1.57], [1.09, 7.22, 5.28], [9.36, 10.03, 9.35], [6.57, 3.44, 2.31], [8.76, 7.08, 7.48], [1.17, 8.26, 8.4], [1.33, 7.71, 0.48], [8.23, 5.15, 9.64], [4.15, 3.97, 3.41], [0.06, 5.33, 8.17], [1.49, 3.89, 3.97], [0.52, 6.01, 2.41], [7.88, 8.83, 1.85], [5.18, 4.38, 5.6], [0.06, 9.45, 3.12], [1.96, 2.67, 1.17], [2.25, 5.82, 9.25], [8.15, 2.65, 5.08], [4.36, 10.08, 6.88], [2.25, 5.29, 6.66], [3.71, 7.26, 5.06], [6.16, 8.28, 8.37], [1.82, 3.31, 8.41], [8.63, 7.65, 10.03], [9.44, 3.75, 1.95]], "Si": [[9.45, 5.23, 2.74], [2.3, 8.06, 4.65], [5.83, 1.07, 0.41], [5.25, 7.05, 9.03], [7.59, 7.47, 2.87], [4.36, 3.15, 4.82], [7.72, 6.47, 0.22], [6.22, 1.1, 8.37], [8.85, 5.53, 8.11], [3.6, 9.34, 2.52], [7.96, 0.08, 2.24], [8.95, 3.89, 5.69], [2.92, 1.36, 1.0], [5.19, 7.99, 4.46], [1.79, 6.91, 1.88], [5.77, 9.23, 7.0], [8.85, 1.11, 9.91], [1.45, 2.73, 5.1], [2.14, 7.43, 9.39], [0.73, 0.18, 5.9], [1.34, 0.04, 3.51], [3.97, 9.55, 9.99], [9.22, 9.29, 4.38], [0.48, 2.43, 7.83], [5.62, 2.1, 2.62], [1.63, 4.9, 8.08]]}}, "density": {"method": "The volume that VASP's r²SCAN+rVV10 gave after the learned potential's quench.", "known_error": "It was 4% from the measured density (root mean square) in 45 oxide glasses and dense films.", "g_per_cm3": 2.91}, "thermal_conductivity": {"method": "Calculated by the harmonic theory of Allen and Feldman, in r²SCAN+rVV10 without spin, by our plane-wave PAW DFT code. That relaxed the cell's atoms again at its volume, to 0.003 eV/Å, and found its force constants by perturbation theory, at 500 eV and Γ. They were interpolated to 4×4×4 wavevectors, with the long-ranged forces of the Born charges. A mode's diffusivity sums its couplings to the others by the heat flux, and we gave that sum's delta function a Gaussian's standard deviation of 1.6 meV, which is four spacings of the lower half of the modes. The modes have Bose–Einstein statistics, and the structure is frozen at every temperature. Anharmonicity, the long free paths of sound waves, any electrons' heat and a film's interfaces are left out.", "known_error": "It usually reads low, and it failed its check on films. For about 55 bulk oxide glasses at room temperature, it gave a median 0.8 of the measured value, and 0.65 to 1.1 for eight in ten. About a quarter of those were measured as diffusivities, which we multiplied by our own heat capacities. For 19 oxide and nitride films the median was 0.8 too, but that range was 0.5 to 1.6, and it predicted the changes between one laboratory's films no better than assuming none. In–Zn and In–Ga–Zn oxides read 0.45 to 0.75, and no oxide of Hf or Zr could be checked. Other temperatures are nearly unchecked, and the cold values can be much lower still, as Si₃N₄'s was at 100 K.", "at_300_k_w_per_m_k": 1.18, "along_x_y_and_z_at_300_k_w_per_m_k": [1.12, 1.19, 1.21], "by_temperature_w_per_m_k": {"100 K": 0.48, "150 K": 0.743, "200 K": 0.936, "250 K": 1.07, "300 K": 1.18, "400 K": 1.31, "500 K": 1.39, "600 K": 1.44}}, "dielectric_response": {"method": "Perturbation theory in r²SCAN+rVV10 by our DFT code, on a shifted 2×2×2 mesh, with the ions' part from the harmonic modes at Γ. One soft mode can dominate that part in a cell.", "known_error": "These weren't themselves checked against measurements. In 356 oxide cells both constants were a median 2% above those of a method in VASP, whose static constant erred by about 25% against measured oxides. That one was 1.6 to 1.8 times too high for five of nine films with much La or Zr, and only 0.4 to 0.6 of the four highest measured constants, those of Nb₂O₅, SrTa₂O₆, LaLuO₃ and a bismuth borate.", "electronic_dielectric_constant": 3.31, "static_dielectric_constant": 9.0, "mean_born_charges_e": {"Mg": 2.1, "N": -2.26, "O": -1.92, "Si": 3.06}}, "run_times": ["r²SCAN+rVV10 relaxation, perturbation theory with a field and Allen–Feldman sums in our DFT code (98 atoms): 548 s on 16 vCPUs (AMD EPYC)."]}